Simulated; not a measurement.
{"formula": "CoRh2Ir2", "space_group": "Immm", "property": "orbital make-up of the electronic states", "method": {"name": "r²SCAN, with Löwdin's projections of the states", "program": "our DFT code", "known_error": "In our tests on 61 crystals, our DFT code and VASP agreed within 0.05 eV on a centre and 1 point on a share nine times in ten, but another choice of orbitals often changes a share by 10 to 60% of itself, and typically moves a centre by 0.1 eV, or by 0.3 for an early metal's d and 0.7 for a metal's p."}, "notes": ["Our DFT code projects the states on free atoms' orbitals, made orthogonal by Löwdin's method, and our own script averages over energy, so counts and shares are approximate.", "A shell's centre is the mean energy of the middle 80% of its filled states, over all its element's atoms, and its marks are the means around their 10% and 90% points. Its count includes its share of the bonds, so a formally empty shell has one too.", "Energies are from the Fermi level, and states are counted down to −12 eV. A shell may have gaps between its marks, so its centre is a mean and needn't be a level. Weight in a distant band can pull a mark far out, and the centre too.", "Densities of states are of both spins, and are converged to about 5%, except beside narrow peaks and in dips. Those at the Fermi level are averaged over about 0.1 eV, so beside a steep edge they take in its tail.", "The rest of the states lies in shells that aren't named, such as most elements' outer s, or in no orbital, as between the atoms. Most metals' empty p shells aren't projected on, so their neighbours' counts and shares take in part of that weight.", "These states are calculated without spin–orbit coupling, which would split Ir 5d.", "The remaining notes are on the crystal's structure and ground state.", "r²SCAN puts the magnetic metals Cr, Fe and Co too low in energy beside many of their compounds, so one that has been made can seem unstable, most of all where that element is among its competing phases.", "r²SCAN can give a metal moments that are too large, or that the real one lacks, and can choose the wrong order."], "structure": {"cell": {"a": 2.68, "b": 3.749, "c": 13.348}, "sites": [["Co", "2a", 0, 0, 0], ["Rh", "4i", 0, 0, 0.1976], ["Ir", "4i", 0, 0, 0.4036]], "relaxed_in": "r²SCAN", "starting_structure": "a calculated one from the Alexandria database"}, "values": {"filled_shells": {"Co 3d": {"electrons_per_atom": 7.7, "centre_eV": -2.68, "lower_mark_eV": -5.2, "upper_mark_eV": -0.6}, "Rh 4d": {"electrons_per_atom": 8.2, "centre_eV": -3.28, "lower_mark_eV": -6.0, "upper_mark_eV": -0.8}, "Ir 5d": {"electrons_per_atom": 7.9, "centre_eV": -3.73, "lower_mark_eV": -6.2, "upper_mark_eV": -0.8}}, "states_at_the_fermi_level_per_eV_per_atom": 1.1, "mean_states_per_eV_per_atom_in_ranges_from_the_fermi_level": {"−1.5 to 0 eV": 1.15, "−0.3 to 0 eV": 1.06, "0 to 0.3 eV": 1.12, "0 to 1.5 eV": 1.08}, "shares_at_the_fermi_level_percent": {"Ir 5d": 38, "Rh 4d": 37, "Co 3d": 20, "the rest": 5}, "states_at_the_fermi_level_per_eV_per_atom_of_its_element": {"Co 3d": 1.09, "Rh 4d": 1.03, "Ir 5d": 1.05}}, "ground_state": {"method": "r²SCAN", "program": "our DFT code", "energy_above_hull_meV_per_atom": 43, "magnetic_order": "antiferromagnetic"}, "notes_on_the_results": {"notes": ["Within 1.5 eV of the Fermi level the density of states, per eV and atom and averaged over about 0.1 eV, is highest (1.42) at +0.65 eV. Within 1.5 eV of the Fermi level it is lowest (0.46) at the upper end of that range."]}, "run_times": {"this_property": ["Our DFT code, r²SCAN single point with density of states (10 atoms, 390 k-points, 2,160-point k-mesh for the density of states, spin-polarised): 52 s on 16 vCPUs (AMD EPYC)."]}}